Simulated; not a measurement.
{"formula": "PdTe2", "space_group": "Cmce", "property": "surface energy and work function", "of": {"face": "(1 1 0)", "termination": "Te, with Pd at 1.14 Å beneath it as cut"}, "method": {"name": "r²SCAN+rVV10 on a slab", "program": "dft", "known_error": "In our r²SCAN tests, work functions were 0.2 eV too low on average and up to 0.7 (37 faces of 16 crystals), and five elements' mean surface energies within 21% of measurement; compounds' are untested."}, "notes": ["The surface stress is rough: in our test on one face of a metal, it went from 0.8 to 1.9 N/m with the mesh and the thickness.", "Layers, chains or molecules can stay where the learned potential left them, with forces under the limit, so the outer atoms' moves are unsure.", "The cut isn't flat, but goes round some atoms.", "The cut breaks 9.0 Pd–Te (2.72 Å) bonds per nm², for the two new faces together.", "The slab is bare and stoichiometric. A learned potential (PET-OMat) chose its cut and starting positions, from which r²SCAN+rVV10 relaxed it, with its middle held. A reconstruction may have been missed, and no other thickness was tried.", "The values leave out spin–orbit coupling."], "structure": {"cell": {"a": 4.021, "b": 6.96, "c": 11.028}, "sites": [["Pd", "4a", 0, 0, 0], ["Te", "8f", 0, 0.1714, 0.3744]], "relaxed_in": "r²SCAN+rVV10", "starting_structure": "a calculated one from the Alexandria database", "slab": {"atoms": 30, "thickness_A": 17.4, "surface_cell": {"a": 4.02, "b": 11.03, "gamma": 90.0}}}, "values": {"surface_energy_J_per_m2": 0.66, "work_function_eV": 4.83, "tensile_surface_stress_averaged_over_directions_N_per_m": 0.6, "outer_atoms_move_out_from_slab_middle_A": {"Te": -0.29}}, "ground_state": {"method": "r²SCAN+rVV10", "program": "dft", "energy_above_hull_meV_per_atom": 37, "magnetic_order": "none"}, "notes_on_the_results": {"notes": ["The remaining notes are on the crystal's structure and ground state.", "The crystal lies 37 meV per atom above another structure of this formula, a measured one (COD 2004955) in space group P-3m1."]}, "run_times": {"this_property": ["The learned potential PET-OMat, first guess at the structure, which DFT may not use (6 atoms): 8 s on 4 vCPUs (AMD EPYC).", "The learned potential PET-OMat, screening and relaxations of candidate slabs, 3 runs (at most 112 atoms): from 42 s (1 face) to 3.5 min (14 faces) on 16 vCPUs (AMD EPYC), summing to 5.2 min.", "r²SCAN+rVV10 relaxation in a fixed cell, 3 runs (cell with vacuum): from 8 s (6 atoms, 81 k-points, 4 steps) to 2.9 min (30 atoms, 36 k-points, 7 steps) on 16 vCPUs, summing to 4.1 min.", "r²SCAN+rVV10 single point (6 atoms, 196 k-points, cell with vacuum): 30 s on 4 vCPUs (Intel Xeon).", "r²SCAN+rVV10 single point, 5 runs: from 8 s (6 atoms, 1,176 k-points) to 2.3 min (30 atoms, 70 k-points, cell with vacuum) on 16 vCPUs, summing to 4.3 min.", "Together these used 3.7 vCPU-hours.", "These runs were for 3 cuts of its faces together."]}}